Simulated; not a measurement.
{"formula": "Cs5PaS5", "space_group": "C2", "property": "spin–orbit splittings at the band edges", "method": {"name": "r²SCAN with spin–orbit coupling", "program": "dft", "known_error": "In our tests on 11 semiconductors with no atom heavier than tellurium, r²SCAN's split-off energies were typically 5% under the measured ones (in Carrier and Wei, arXiv:cond-mat/0403409), while its gaps are usually too narrow, and its spin splittings have had only one test against measurement (Sakano et al., arXiv:1205.3005)."}, "notes": ["The bands, and so the gap, were made self-consistent with spin–orbit coupling, with no atom moved.", "Coordinates of k are in the reciprocal axes of the conventional cell.", "The remaining notes are on the crystal's structure and ground state.", "Few compounds of Pa have been made, so a missing competing phase is likelier than usual.", "The gap in r²SCAN+rVV10 is typically 20 to 30% too narrow, by our tests.", "With spin–orbit coupling a gap in r²SCAN+rVV10 is usually too narrow, so it needn't be nearer the real one than the gap without."], "caution": "The crystal's structure or ground state is in some doubt; see the notes after the results.", "values": {"r²SCAN_gap_without_the_coupling_eV": 2.19, "r²SCAN_gap_with_the_coupling_eV": 1.97, "valence_top_at": "near k = (0.56, 0.22, −0.5)", "conduction_bottom_at": "near k = (0, 0.5, 0.08)", "valence_spin_splitting_meV": 4, "conduction_spin_splitting_meV": 11}, "structure": {"cell": {"a": 15.334, "b": 6.575, "c": 8.933, "beta": 110.38}, "sites": [["Cs", "2a", 0, 0, 0], ["Cs", "4c", 0.168, 0.6192, 0.3171], ["Cs", "4c", 0.2014, 0.6504, 0.8081], ["Pa", "2b", 0, 0.183, 0.5], ["S", "2b", 0, 0.5745, 0.5], ["S", "4c", 0.129, 0.1212, 0.3757], ["S", "4c", 0.1292, 0.1536, 0.7861]], "relaxed_in": "r²SCAN+rVV10", "starting_structure": "a guess, made by putting other elements into another crystal's structure, and relaxing or resizing it with learned potentials"}, "ground_state": {"method": "r²SCAN+rVV10", "program": "dft", "energy_above_hull_meV_per_atom": 5, "magnetic_order": "none"}, "notes_on_the_results": {"notes": ["Without the coupling, neither edge is a threefold level that lies clear of the other bands, so no split-off energy is given.", "Spins at the valence edge: the band's two branches lie 4.3 meV apart. The edge is a valley away from the k-points at which time reversal makes them meet, so it has no linear coefficient.", "Spins at the conduction edge: the band's two branches lie 11 meV apart. The edge is a valley away from the k-points at which time reversal makes them meet, so it has no linear coefficient.", "The remaining notes are on the crystal's structure and ground state.", "The crystal's relaxation moved far from the starting structure."]}, "run_times": {"this_property": ["r²SCAN single point, 2 runs (11 atoms): 9 s (30 k-points) and 55 s (96 k-points) on 4 vCPUs.", "r²SCAN single point with band energies, 2 runs (11 atoms, 30 k-points): 18 s (bands at 75 k-points) and 26 s (bands at 52 k-points) on 16 vCPUs.", "r²SCAN single point with band energies (11 atoms, 30 k-points, bands at 15 k-points): 11 s on 4 vCPUs (AMD EPYC).", "r²SCAN+SOC single point with band energies (11 atoms, 30 k-points, with a search for the band edges over many further k-points): 71 s on 16 vCPUs (Intel Xeon).", "Together these used 36 vCPU-minutes."]}}